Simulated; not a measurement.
{"formula": "Cu3NbSeS3", "space_group": "R3m", "property": "surface energy and band edges", "of": {"face": "(1 1 -2 0)", "termination": "half a plane of Cu2S2, with CuNbSeS at 1.94 Å beneath it as cut"}, "method": {"name": "r²SCAN on a slab, with HSE06 for the band edges that are marked so", "program": "dft", "known_error": "In our tests on ten faces, ionisation energies were on average 0.4 eV off in HSE06 and 0.8 in r²SCAN, and up to 1.1 and 1.7 too low (MgO), and seven faces' affinities 0.3 and 0.4 eV off on average, and up to 0.9 and 1.2; the surface energy is untested."}, "notes": ["The band edges are the crystal's own, and leave out the face's states in the gap.", "The cut leaves half of one plane on each side, and a face that ends in a whole plane can have very different values.", "The cut breaks 9.3 Cu–S (2.35 Å) bonds per nm², besides 4.7 Cu–Nb (2.75 Å) contacts, for the two new faces together.", "The slab is bare and stoichiometric. A learned potential (PET-OMat) chose its cut and starting positions, from which r²SCAN relaxed it, with its middle held. A reconstruction may have been missed.", "The remaining notes are on the crystal's structure and ground state.", "r²SCAN puts Cu's and Ag's filled d levels too high, so such a compound's gap is typically 0.6 to 1.1 eV too narrow, and can close."], "values": {"surface_energy_J_per_m2": 0.64, "ionisation_energy_eV": 4.93, "electron_affinity_eV": 3.2, "ionisation_energy_hse06_eV": 5.41, "electron_affinity_hse06_eV": 2.94, "gap_at_face_eV": 1.57, "empty_surface_states_below_conduction_bottom_eV": 0.16, "tensile_surface_stress_averaged_over_directions_N_per_m": 0.0, "outer_atoms_move_out_from_slab_middle_A": {"S": 0.01, "Cu": -0.38}}, "structure": {"cell": {"a": 7.885, "c": 9.412}, "sites": [["Cu", "9b", 0.1637, 0.8363, 0], ["Nb", "3a", 0, 0, 0.1705], ["Se", "3a", 0, 0, 0.4296], ["S", "9b", 0.1743, 0.8257, 0.7528]], "relaxed_in": "r²SCAN", "starting_structure": "a calculated one from the Open Quantum Materials Database", "slab": {"atoms": 40, "thickness_A": 19.7, "surface_cell": {"a": 5.53, "b": 7.75, "gamma": 91.4}}}, "ground_state": {"method": "r²SCAN", "program": "dft", "energy_above_hull_meV_per_atom": 0, "magnetic_order": "none"}, "notes_on_the_results": {"notes": ["Another cut of this face gives 0.65 J/m²."]}, "run_times": {"this_property": ["The learned potential PET-OMat, first guess at the structure, which DFT may not use (8 atoms): 11 s on 4 vCPUs (AMD EPYC).", "The learned potential PET-OMat, screening and relaxations of candidate slabs, 4 runs (at most 128 atoms): from 76 s (1 face) to 5.0 min (12 faces) on 16 vCPUs (AMD EPYC), summing to 9.1 min.", "r²SCAN single point, 11 runs: from 16 s (32 atoms, 16 k-points, cell with vacuum) to 91 s (48 atoms, 49 k-points, cell with vacuum) on 16 vCPUs (AMD EPYC), summing to 7.5 min.", "r²SCAN single point, 13 runs: from 9 s (8 atoms, 72 k-points) to 81 s (8 atoms, 1,029 k-points) on 4 vCPUs (AMD EPYC), summing to 7.5 min.", "r²SCAN relaxation in a fixed cell, 6 runs (9 k-points, cell with vacuum): from 19 s (24 atoms, 5 steps) to 63 s (64 atoms, 5 steps) on 16 vCPUs (AMD EPYC), summing to 3.5 min.", "r²SCAN single point with band energies, 3 runs (cell with vacuum): from 61 s (40 atoms, 12 k-points, bands at 29 k-points) to 92 s (64 atoms, 9 k-points, bands at 16 k-points) on 16 vCPUs (AMD EPYC), summing to 3.8 min.", "r²SCAN single point with band energies (8 atoms, 54 k-points, bands at 1 k-point): 8 s on 4 vCPUs (AMD EPYC).", "HSE06 single point with band energies (8 atoms, 54 k-points, bands at 4 k-points): 24 s on 16 vCPUs (AMD EPYC).", "HSE06 single point, 3 runs (cell with vacuum): from 44 s (24 atoms, 6 k-points) to 81 s (48 atoms, 4 k-points) on 16 vCPUs (AMD EPYC), summing to 2.8 min.", "Together these used 7.7 vCPU-hours.", "These runs were for 6 cuts of its faces together."]}}